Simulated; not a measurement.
{"formula": "Cu2CoSnSe4", "space_group": "I-42m", "property": "a calculation that gave no result", "of": {"calculation": "spin-polarised G₀W₀", "settings": {"start": "r²SCAN"}}, "method": {"name": "spin-polarised G₀W₀, for the crystal as relaxed in r²SCAN", "program": "VASP 6.6.1"}, "notes": ["The remaining notes are on the crystal's structure and ground state.", "r²SCAN can choose the wrong magnetic order, or give one to a crystal that really has none."], "caution": "The crystal's structure or ground state is in some doubt; see the notes after the results.", "structure": {"cell": {"a": 5.667, "c": 11.283}, "sites": [["Cu", "4d", 0, 0.5, 0.25], ["Co", "2a", 0, 0, 0], ["Sn", "2b", 0, 0, 0.5], ["Se", "8i", 0.2359, 0.2359, 0.1328]], "relaxed_in": "r²SCAN", "starting_structure": "a measured one from the Crystallography Open Database"}, "ground_state": {"method": "r²SCAN", "program": "our DFT code", "energy_above_hull_meV_per_atom": 0, "magnetic_order": "antiferromagnetic"}, "notes_on_the_results": {"notes": ["In so large a cell the basis's effect is found with parallel spins, and with those r²SCAN+U left no gap.", "The remaining notes are on the crystal's structure and ground state.", "Without a U, the gap in r²SCAN of a compound with moments on an open d shell can be several times too narrow."]}, "run_times": {"this_calculation": ["VASP, G₀W₀@r²SCAN quasiparticle energies with their ground state (16 atoms, 3 k-points, 992 bands, 100 eV screening cutoff, spin-polarised): 11 min on 16 vCPUs (AMD EPYC).", "VASP, ground state for G₀W₀, unfinished, 2 runs (8 atoms, 4 k-points): 10 min each on 16 vCPUs (AMD EPYC).", "Together these used 8.4 vCPU-hours."]}}